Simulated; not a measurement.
{"formula": "Hf2TiRh3", "space_group": "P-3m1", "property": "orbital make-up of the electronic states", "method": {"name": "r²SCAN, with Löwdin's projections of the states", "program": "our DFT code", "known_error": "In our tests on 61 crystals, our DFT code and VASP agreed within 0.05 eV on a centre and 1 point on a share nine times in ten, but another choice of orbitals often changes a share by 10 to 60% of itself, and typically moves a centre by 0.1 eV, or by 0.3 for an early metal's d and 0.7 for a metal's p."}, "notes": ["Our DFT code projects the states on free atoms' orbitals, made orthogonal by Löwdin's method, and our own script averages over energy, so counts and shares are approximate.", "A shell's centre is the mean energy of the middle 80% of its filled states, over all its element's atoms, and its marks are the means around their 10% and 90% points. Its count includes its share of the bonds, so a formally empty shell has one too.", "Energies are from the Fermi level, and states are counted down to −12 eV, or −17 for Hf 5d and Ti 3d. A shell may have gaps between its marks, so its centre is a mean and needn't be a level. Weight in a distant band can pull a mark far out, and the centre too.", "Densities of states are of both spins, and are converged to about 5%, except beside narrow peaks and in dips. Those at the Fermi level are averaged over about 0.1 eV, so beside a steep edge they take in its tail.", "The rest of the states lies in shells that aren't named, such as most elements' outer s, or in no orbital, as between the atoms. Most metals' empty p shells aren't projected on, so their neighbours' counts and shares take in part of that weight.", "These states are calculated without spin–orbit coupling, which would split Hf 5d."], "caution": "The crystal's structure or ground state is in some doubt; see the notes after the results.", "values": {"filled_shells": {"Hf 5d": {"electrons_per_atom": 2.9, "centre_eV": -3.41, "lower_mark_eV": -5.2, "upper_mark_eV": -0.7}, "Ti 3d": {"electrons_per_atom": 2.7, "centre_eV": -2.48, "lower_mark_eV": -4.8, "upper_mark_eV": -0.2}, "Rh 4d": {"electrons_per_atom": 8.3, "centre_eV": -3.48, "lower_mark_eV": -4.9, "upper_mark_eV": -1.7}}, "states_at_the_fermi_level_per_eV_per_atom": 1.09, "mean_states_per_eV_per_atom_in_ranges_from_the_fermi_level": {"−1.5 to 0 eV": 0.46, "−0.3 to 0 eV": 1.0, "0 to 0.3 eV": 1.21, "0 to 1.5 eV": 1.37}, "shares_at_the_fermi_level_percent": {"Rh 4d": 36, "Ti 3d": 30, "Hf 5d": 22, "the rest": 12}, "states_at_the_fermi_level_per_eV_per_atom_of_its_element": {"Hf 5d": 0.7, "Ti 3d": 1.94, "Rh 4d": 0.79}}, "structure": {"cell": {"a": 4.528, "c": 5.557}, "sites": [["Hf", "2d", "1/3", "2/3", 0.3257], ["Ti", "1a", 0, 0, 0], ["Rh", "1b", 0, 0, 0.5], ["Rh", "2d", "1/3", "2/3", 0.8357]], "relaxed_in": "r²SCAN", "starting_structure": "a calculated one from the Alexandria database"}, "ground_state": {"method": "r²SCAN", "program": "our DFT code", "energy_above_hull_meV_per_atom": 92, "magnetic_order": "none"}, "notes_on_the_results": {"notes": ["Within 1.5 eV of the Fermi level the density of states, per eV and atom and averaged over about 0.1 eV, is highest (1.55) at +0.95 eV. Within 1.5 eV of the Fermi level it is lowest (0.18) at −1.05 eV.", "The remaining notes are on the crystal's structure and ground state.", "The crystal lies 92 meV per atom above another structure of this formula, one built by analogy with a form of Zr₂TiRh₃, in space group Immm."]}, "run_times": {"this_property": ["Our DFT code, r²SCAN single point with density of states (6 atoms, 567 k-points, 3,468-point k-mesh for the density of states): 26 s on 16 vCPUs (Intel Xeon)."]}}